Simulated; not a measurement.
{"formula": "CaCr2O4", "space_group": "Pnma", "property": "altermagnetism and spin splitting", "method": {"name": "r²SCAN+U (U = 1 eV on Cr)", "program": "dft", "known_error": "Its classing of a given order agreed with a second analysis for all 137 antiferromagnets in our tests, so it is as sure as the calculated order and structure."}, "notes": ["These values belong to the calculated collinear order, which may well not be the real one, and another order would have others.", "The remaining notes are on the crystal's structure and ground state.", "In our tests on oxides, the gap in r²SCAN with a U missed measured ones by 0.5 eV on average, and was about as often too wide as too narrow.", "r²SCAN+U can choose the wrong magnetic order, or give one to a crystal that really has none."], "values": {"is_altermagnet": false, "largest_spin_moment_within_a_sphere_μB": 2.42, "best_other_order_less_best_altermagnet_meV_per_magnetic_atom": -4.3}, "measured": ["Measured: ordered moment 2.88 μB (for Cr, 1.5 K, neutron powder diffraction)."], "structure": {"cell": {"a": 9.091, "b": 2.967, "c": 10.64}, "sites": [["Ca", "4c", 0.2404, 0.25, 0.1594], ["Cr", "4c", 0.0596, 0.25, 0.3871], ["Cr", "4c", 0.0836, 0.25, 0.8991], ["O", "4c", 0.0827, 0.25, 0.573], ["O", "4c", 0.2977, 0.25, 0.839], ["O", "4c", 0.3833, 0.25, 0.525], ["O", "4c", 0.4726, 0.25, 0.2852]], "relaxed_in": "r²SCAN+U (U = 1 eV on Cr)", "starting_structure": "a measured one from the Crystallography Open Database"}, "ground_state": {"method": "r²SCAN+U", "program": "dft", "energy_above_hull_meV_per_atom": 0, "magnetic_order": "antiferromagnetic"}, "notes_on_the_results": {"notes": ["In the calculated order, spins are opposed in all of the Cr1–Cr1 pairs at 2.97 Å and in all of the Cr2–Cr2 pairs at 2.97 Å. An element's sites are numbered as they come in the structure. The real crystal's pattern can be another.", "It isn't an altermagnet, since a translation takes one spin's atoms to the other's, which makes the two spins' bands the same at every k-point. Of the orders that were searched, the best altermagnet lies 4.3 meV per Cr higher. That compares the best order of each sort on the structure and k-points of the search's rougher runs, and so leaves out what each gains by relaxing."]}}